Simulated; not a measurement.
{"formula": "Na2CuSe2", "space_group": "Cmc2_1", "property": "orbital make-up of the electronic states", "method": {"name": "r²SCAN, with Löwdin's projections of the states", "program": "our DFT code", "known_error": "In our tests on 61 crystals, our DFT code and VASP agreed within 0.05 eV on a centre and 1 point on a share nine times in ten, but another choice of orbitals often changes a share by 10 to 60% of itself, and typically moves a centre by 0.1 eV, or by 0.3 for an early metal's d and 0.7 for a metal's p."}, "notes": ["Our DFT code projects the states on free atoms' orbitals, made orthogonal by Löwdin's method, and our own script averages over energy, so counts and shares are approximate.", "A shell's centre is the mean energy of the middle 80% of its filled states, over all its element's atoms, and its marks are the means around their 10% and 90% points. Its count includes its share of the bonds, so a formally empty shell has one too.", "Energies are from the Fermi level, and states are counted down to −12 eV, or −17 for Se 4p. A shell may have gaps between its marks, so its centre is a mean and needn't be a level. Weight in a distant band can pull a mark far out, and the centre too.", "Densities of states are of both spins, and are converged to about 5%, except beside narrow peaks and in dips. Those at the Fermi level are averaged over about 0.1 eV, so beside a steep edge they take in its tail.", "The rest of the states lies in shells that aren't named, such as most elements' outer s, or in no orbital, as between the atoms. Most metals' empty p shells aren't projected on, so their neighbours' counts and shares take in part of that weight.", "These states are calculated without spin–orbit coupling, which would split Se 4p."], "values": {"filled_shells": {"Cu 3d": {"electrons_per_atom": 9.6, "centre_eV": -2.3, "lower_mark_eV": -3.4, "upper_mark_eV": -0.8}, "Se 4p": {"electrons_per_atom": 5.0, "centre_eV": -2.11, "lower_mark_eV": -3.9, "upper_mark_eV": -0.4}}, "states_at_the_fermi_level_per_eV_per_atom": 0.71, "mean_states_per_eV_per_atom_in_ranges_from_the_fermi_level": {"−1.5 to 0 eV": 0.84, "−0.3 to 0 eV": 0.79, "0 to 0.3 eV": 0.54, "0 to 1.5 eV": 0.13}, "shares_at_the_fermi_level_percent": {"Se 4p": 67, "Cu 3d": 29, "the rest": 4}, "states_at_the_fermi_level_per_eV_per_atom_of_its_element": {"Cu 3d": 1.02, "Se 4p": 1.2}}, "structure": {"cell": {"a": 4.079, "b": 15.407, "c": 7.074}, "sites": [["Na", "4a", 0, 0.0375, 0], ["Na", "4a", 0, 0.2042, 0.3119], ["Cu", "4a", 0, 0.4121, 0.138], ["Se", "4a", 0, 0.1638, 0.7098], ["Se", "4a", 0, 0.4424, 0.7953]], "relaxed_in": "r²SCAN", "starting_structure": "a calculated one from the Alexandria database"}, "ground_state": {"method": "r²SCAN", "program": "our DFT code", "energy_above_hull_meV_per_atom": 56, "magnetic_order": "none"}, "notes_on_the_results": {"notes": ["Within 1.5 eV of the Fermi level the density of states, per eV and atom and averaged over about 0.1 eV, is highest (1.26) at −0.80 eV. It stays above half of that from −1.08 to +0.08 eV. Within 1.5 eV of the Fermi level it is lowest (0.000) at the upper end of that range."]}, "run_times": {"this_property": ["Our DFT code, r²SCAN single point with density of states, 4 runs (10 atoms, 2,890-point k-mesh for the density of states, spin-polarised): from 7.5 min (405 k-points) to 18 min (1,568 k-points) on 16 vCPUs (Intel Xeon), summing to 52 min."]}}